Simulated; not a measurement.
{"fragment": "AlH(CH3)2", "formula": "AlC2H7", "covered_by": "CH3*, 12 in the cell, or 8.6 a nm²", "face": "Al₃Ti(110)", "about": "Part of a network of reactions for the thermal atomic layer deposition of Al3Ti on itself. The slab was cut from the crystal at rev-vdW-DF2's lattice (a = 3.833, c = 8.610 Å), and is 8.1 Å thick, with its lowest 57% of atoms held and Al outermost. In rev-vdW-DF2 it had the lowest surface energy of 23 endings of 9 low-index faces that aren't polar, each in its smallest cell, at chemical potentials midway between those of the film's equilibria with its two neighbouring solids. In rev-vdW-DF2's tests of this slab with Cl, CO and an adatom, a finer k-mesh than the energies' moved an energy of adsorption by up to 0.03 eV (1.9%), a wider cell (where the site was the same) by 0.007 eV (0.5%), and more held layers by 0.07 eV (4.5%), where the percentages are of those energies' mean size.", "method": "Plane-wave PAW DFT in our DFT code. rev-vdW-DF2 made the structures and vibrations, from starts that learned potentials proposed, and r²SCAN+rVV10, optB88-vdW and RPBE are single points on those structures. optB88-vdW is close kin to rev-vdW-DF2, so their agreement shows little. RPBE has no dispersion, so it binds large fragments too weakly, to the slab and to each other. A star marks what is adsorbed. Energies are electronic, with no zero-point energy unless they say so. PET-MAD ran with D3 dispersion. The slab is Al66Ti18, with its lowest 48 atoms held, in a cell of 1.40 nm² by 27.5 Å, with a dipole correction. Its k-mesh is 2×2 shifted for structures and 3×3 shifted for energies, which are extrapolated from a Gaussian smearing of 0.2 eV. Each energy had a search for lower electronic states. rev-vdW-DF2's also tested for a magnet, and the other methods have spin only where it found one. In a bond or a structure the slab's atoms are marked (s) and the layer's (l), and z is from the slab's highest atom under the layer alone. Atoms count as bonded within 1.22 times the sum of their covalent radii plus 0.1 Å, and hollows of different stacking aren't told apart. Wavenumbers are with the slab held still, so by the reduced mass the stretch of a bond to one of its atoms is too low, by up to about half where that atom is much the lighter. The layer is held still too, so the stretch of a heavy atom's bond to one of its light atoms can be several times too low. The layer's copies are spectators, and whatever the equation names is added to them. Every structure has that same count, which stay whole on the slab but are arranged anew, and its energy is taken against the layer alone, as its own search arranged it, which needn't be the lowest way. What is added can squeeze the spectators into the rest of a small cell, which can cost more than on a wide face at this coverage. Only a metal atom that is added, bare or in a complex, may bond to spectators, and not if one of its ligands is their like. Any other bond to one counts as another species, and so as another step. Whether such a layer would form, or last at a process's temperature, isn't tested here.", "the_layer_alone_in_rev-vdW-DF2": {"copies_by_their_bonds": {"C to 1 Al": 12}}, "known_errors": ["Against 9 binding energies of H, O and small molecules on Ru, Rh and Ir, derived from measurements, the mean absolute error was 0.33 eV (29% of the mean size) in rev-vdW-DF2, 0.49 (43%) in r²SCAN+rVV10, 0.33 (29%) in optB88-vdW and 0.29 (25%) in RPBE. In rev-vdW-DF2, all of them were too strong. RPBE's error is mostly that of NH₃ and two alkanes, which it binds too weakly or not at all. In rev-vdW-DF2, 7 differences between them of over 0.2 eV (0.61 on average) were 25% off, and 100% had the right sign. So rev-vdW-DF2 missed our pass mark (0.2 eV and 25%, with differences under 50% off and 85% right in sign). Trends between faces are barely tested. No measured case had a halogen, a precursor or a large ligand, or was on Mo or a compound.", "In all 26 whole reactions that were checked against tabulated enthalpies (of metal halides, carbonyls and RuO₄), all four methods put the way from the gaseous precursor to the film too far uphill, by a mean 1.6 to 1.9 eV a molecule (47% to 57% of the mean size). Their spread doesn't show this error, and how it's shared among the steps is unknown.", "That check is of clean faces. Among spectators only two values were checked, water's binding among O on Ru and CO's barrier to burning among O on Rh (with 0.44 of a layer, against the measured 0.5), and the mean absolute error was 0.18 eV (20% of the mean size) in rev-vdW-DF2, 0.33 (37%) in r²SCAN+rVV10, 0.18 (21%) in optB88-vdW and 0.27 (30%) in RPBE. These are too few for a pass.", "A lower arrangement may exist. A fragment that is no step's reactant has seldom had such a start.", "Of 161 random states and tops on covered faces, a search twice as long from another seed found one lower by over 0.1 eV for 29 (18%), by 1.12 eV at most, and only a higher one for 25. It found one for 1 of the 2 that had none.", "In 14 random cases with no spin in the narrower cells, VASP's r²SCAN+rVV10 gave the saddles' heights over their two ends within 0.008 eV of this program's on average (1.0% of their mean size), and 0.04 eV at worst."], "search": "The learned potential PET-MAD relaxed 56 starts, and then 64 changes to the lowest. The starts brought the free molecule down onto the layer or into a hole in it, or took its poses from the clean face, so a lower form may lie behind a barrier. Some were set aside, as it bonded to a spectator (16 starts); one of the slab's atoms left its site (15 starts); a spectator rose out of contact with the slab (1 start). Another learned potential relaxed the lowest again. DFT relaxed 5 of the proposed structures.", "reaction": "AlH(CH3)2(g) → AlH(CH3)2*", "its_energy_eV": {"covered": {"rev-vdW-DF2": -0.51, "r²SCAN+rVV10": -0.57, "optB88-vdW": -0.62, "RPBE": 0.07, "range": "0.69 eV, 156% of their mean size (0.11 eV without RPBE)", "signs": "differ, but only by RPBE's"}, "clean": {"rev-vdW-DF2": -1.48, "r²SCAN+rVV10": -1.7, "optB88-vdW": -1.43, "RPBE": -0.81}}, "rise_from_the_clean_face_eV": {"rev-vdW-DF2": 0.97, "r²SCAN+rVV10": 1.13, "optB88-vdW": 0.81, "RPBE": 0.88, "range": "0.32 eV, 34% of their mean size (0.32 eV without RPBE)", "signs": "agree"}, "in_rev-vdW-DF2": {"bonded": "it lies clear of the slab", "bonded_on_the_clean_face": "Al to 2 Al and 1 Ti; C to 1 Al; H to 1 Al", "bonds_to_the_slab_Å": "none, and the nearest contact is 4.35 Å", "own_bonds_Å": {"Al1–C2": 1.97, "Al1–C6": 1.97, "Al1–H10": 1.61}, "bader_charge_e": -0.0, "bader_charges_e": {"Al1": 2.23, "C2": -0.71, "C6": -0.71}, "work_function_eV": {"the_layer_alone": 4.63, "with_it": 4.91}, "wavenumbers_cm-1": "34 44 64 86 109 125 134 155 184 497 508 557 565 647 695 718 748 1179 1183 1398 1403 1407 1409 1784 2919 2920 2978 2985 3000 3002", "to_the_nearest_spectators_Å": ["H3–H(l) 2.35", "H4–H(l) 2.45", "H4–H(l) 2.48"], "structure_Å": "Al1 0.00 0.00 4.48; C2 1.37 -1.42 4.48; H3 2.10 -1.33 3.66; H4 0.92 -2.43 4.44; H5 1.95 -1.37 5.42; C6 -1.79 -0.33 5.22; H7 -2.52 0.44 4.92; H8 -2.19 -1.31 4.90; H9 -1.76 -0.34 6.32; H10 0.52 1.52 4.31; H(l) 3.16 0.20 2.24; H(l) 1.89 -3.68 2.57; H(l) -0.07 -2.87 2.21"}, "notes": ["AlH(CH3)2* is bound differently on the clean face (Al to 2 Al and 1 Ti; C to 1 Al; H to 1 Al), so the two faces' values are of unlike states."], "doubts": ["Some of these results are doubtful; see the notes after them."], "notes_on_the_results": {"doubts": ["In rev-vdW-DF2 3 of 5 starts of AlH(CH3)2* didn't stay as they were. The lowest of those moved an atom of the surface by 2.2 Å, 1.17 eV below the given state, which may be short-lived.", "In rev-vdW-DF2 2 of 6 starts of AlH(CH3)2* on the clean face didn't stay as they were. The lowest of those became AlH(CH3)* + CH3*, 0.03 eV below the given state, which may be short-lived.", "The layer itself may not last. In rev-vdW-DF2 a structure of it in which one of the slab's atoms left its site lay 0.73 eV lower, and was set aside."]}, "run_times": ["a search for a fragment's layers with the learned potential PET-MAD (172 atoms): 10,396 s on 16 vCPUs (AMD EPYC).", "anneals by molecular dynamics, and relaxations with a learned potential, and not DFT (132 atoms): 80 s on one shared H100.", "relaxations with a learned potential, and not DFT, 2 runs (132 to 142 atoms): 2 to 3 s each on one shared H100.", "rev-vdW-DF2 relaxation of a slab in our DFT code, 9 runs (132 to 142 atoms): 74 to 283 s each on 16 vCPUs (AMD EPYC).", "rev-vdW-DF2 single point on a slab in our DFT code, with a search for lower electronic states, 7 runs (132 to 142 atoms): 34 to 349 s each on 16 vCPUs (AMD EPYC, Intel Xeon).", "a search for a fragment's poses with the learned potential PET-MAD (94 atoms): 1,845 s on 16 vCPUs (Intel Xeon).", "a search for a fragment's poses among spectators with the learned potential PET-MAD (142 atoms): 1,244 s on 16 vCPUs (AMD EPYC).", "r²SCAN+rVV10 single point on a slab in our DFT code, with a search for lower electronic states, 4 runs (132 to 142 atoms): 139 to 349 s each on 16 vCPUs (AMD EPYC, Intel Xeon).", "optB88-vdW single point on a slab in our DFT code, with a search for lower electronic states, 4 runs (132 to 142 atoms): 47 to 120 s each on 16 vCPUs (AMD EPYC, Intel Xeon).", "RPBE single point on a slab in our DFT code, with a search for lower electronic states, 4 runs (132 to 142 atoms): 34 to 38 s each on 16 vCPUs (AMD EPYC).", "rev-vdW-DF2 force constants of an adsorbate by finite differences in our DFT code, 2 runs (142 atoms): 452 to 518 s each on 16 vCPUs (AMD EPYC).", "rev-vdW-DF2 relaxation with a molecule's height held in our DFT code, with the learned potential PET-MAD choosing the steps, 2 runs (142 atoms): 468 to 598 s each on 16 vCPUs (Intel Xeon)."]}